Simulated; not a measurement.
{"formula": "SnTeSe3", "space_group": "P6_3mc", "property": "lattice thermal conductivity", "of": {"temperature_K": 300}, "method": {"name": "harmonic phonons by finite displacements in r²SCAN+rVV10", "program": "Our DFT code for the forces and phonopy 4.13 for the interpolation, with our own scripts for the force constants and sums", "known_error": "In our tests of r²SCAN, 11 of 136 crystals with a measured structure had an imaginary mode, and in 7 crystals whose lowest mode was at 20i to 73i cm⁻¹, VASP's lay within 9 cm⁻¹ of it."}, "notes": ["The electrons are smeared by 0.15 eV, which weakens any anomaly that comes from the Fermi surface.", "In a metal an imaginary mode can depend on the functional: in our test on a compound without moments, one of about 70i cm⁻¹ in r²SCAN was a real 75 in PBEsol.", "The k-points can move a metal's low modes far: in our tests a denser mesh raised one by half in one metal, and made a large imaginary one real in another.", "The values leave out spin–orbit coupling."], "caution": "The crystal's structure or ground state is in some doubt; see the notes after the results.", "values": {"conductivity_W_per_m_K": null}, "structure": {"cell": {"a": 4.018, "c": 19.672}, "sites": [["Sn", "2b", "1/3", "2/3", 0], ["Te", "2a", 0, 0, 0.2012], ["Se", "2a", 0, 0, 0.4247], ["Se", "2b", "1/3", "2/3", 0.2832], ["Se", "2b", "1/3", "2/3", 0.6154]], "relaxed_in": "r²SCAN+rVV10", "starting_structure": "a calculated one from the Alexandria database"}, "ground_state": {"method": "r²SCAN+rVV10", "program": "our DFT code", "energy_above_hull_meV_per_atom": 102, "magnetic_order": "none"}, "notes_on_the_results": {"notes": ["No conductivity was calculated, since the Boltzmann equation needs every phonon to be real.", "There are imaginary modes at 2 of the 4 wavevectors that were calculated. The lowest calculated mode is 17i cm⁻¹ at Γ. It has 55% of its kinetic energy on Te, 23% on Sn and 22% on Se, and moves the atoms mostly perpendicular to c. Te moves furthest. So the crystal, as calculated, would probably distort at 0 K, unless zero-point motion prevents it. Heat can make such a structure stable, which harmonic phonons can't show.", "The remaining notes are on the crystal's structure and ground state.", "The ground state's bands, in r²SCAN+rVV10, touch or overlap only slightly, and that functional can close a real gap."]}, "run_times": {"this_property": ["Our DFT code, r²SCAN+rVV10 single point, 62 runs: from 13 s (10 atoms, 576 k-points) to 2.1 min (20 atoms, 512 k-points) on 16 vCPUs (AMD EPYC), summing to 69 min.", "phonopy, phonon spectrum and thermal properties from given force constants (10 atoms): 1 s on 4 vCPUs (AMD EPYC).", "phonopy, phonon density of states from given force constants (10 atoms): 1 s on 4 vCPUs (AMD EPYC).", "Together these used 18 vCPU-hours."]}}